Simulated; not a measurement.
{"formula": "TiRuSi", "space_group": "P-62m", "property": "relaxed structure and formation energy", "method": {"name": "r²SCAN", "program": "dft", "known_error": "On alloys and other crystals with few anions or none in our tests, it missed measured formation enthalpies by 0.05 eV per atom and volumes by 1.5% on average. Its competing phases and elements may have used any of our builds. Put on one zero, their energies agreed within 0.13 meV per atom in nine of ten, but about one magnetic run in fifty ended in another state."}, "notes": ["A learned potential took the relaxation's first steps, and DFT finished it. No distortion of lower symmetry was looked for, except any that an order of spins or orbitals brings, so the crystal may be unstable against one.", "The hull is built from a list of measured and predicted phases of these elements, in the same method. Most of those were relaxed by a learned potential and then loosely by DFT, which in a few left the potential's cell as it was.", "In our tests the cohesive energies of 22 transition metals missed by 0.4 eV per atom on average, and a compound carries its elements' errors in proportion.", "The states at the Fermi level are averaged over about 0.1 eV.", "A label such as Si1 counts that element's sites, in the structure's order.", "The formation energy is relative to ω-Ti (lower in r²SCAN than its usual form), hcp Ru and diamond Si."], "values": {"formation_energy_eV_per_atom": -0.887, "energy_above_hull_meV_per_atom": 37, "cohesive_energy_eV_per_atom": 6.1, "band_gap_eV": 0.0, "states_at_fermi_level_per_eV_per_atom": 0.56, "unenhanced_sommerfeld_coefficient_mJ_per_K2_per_mol_of_atoms": 1.33, "density_g_per_cm3": 6.91, "volume_Å3_per_atom": 14.17, "magnetic_order": "none", "dimensions_of_bonding": 3, "is_polar": false, "nearest_neighbours_Å": {"Ru–Si": 2.4, "Ti–Si": 2.62}, "neighbours": {"Ti": "5 Si (4 at 2.62 and 1 at 2.69 Å), 6 Ru (2 at 2.78 and 4 at 2.93 Å) and 4 Ti at 3.36 Å", "Ru": "4 Si (2 at 2.40 and 2 at 2.46 Å), 6 Ti (2 at 2.78 and 4 at 2.93 Å) and 2 Ru at 2.81 Å", "Si1": "6 Ru at 2.40 Å and 3 Ti at 2.69 Å", "Si2": "3 Ru at 2.46 Å and 6 Ti at 2.62 Å"}, "shortest_distances_of_other_pairs_Å": {"Si–Si": 3.53}, "lowest_mixture_of_other_formulas": [{"formula": "Ru2TiSi", "space_group": "Fm-3m", "share_of_atoms": 0.667, "formation_energy_eV_per_atom": -0.968, "structure_is_from": "the Materials Project"}, {"formula": "TiSi", "space_group": "Pnma", "share_of_atoms": 0.333, "formation_energy_eV_per_atom": -0.796, "structure_is_from": "the Materials Project"}], "energy_above_that_mixture_meV_per_atom": 24}, "measured": ["Measured on TiSiRu (Ima2): volume 14.16 Å³/atom (diffraction)."], "structure": {"cell": {"a": 6.459, "c": 3.53}, "sites": [["Ti", "3f", 0.4158, 0, 0], ["Ru", "3g", 0.7491, 0, 0.5], ["Si", "1a", 0, 0, 0], ["Si", "2d", "1/3", "2/3", 0.5]], "relaxed_in": "r²SCAN", "before_relaxation": {"source": "a calculated one from the Alexandria database", "space_group": "P-62m", "cell": {"a": 6.486, "c": 3.553}, "sites": [["Ti", "3f", 0.4158, 0, 0], ["Ru", "3g", 0.7485, 0, 0.5], ["Si", "1a", 0, 0, 0], ["Si", "2d", "1/3", "2/3", 0.5]]}}, "notes_on_the_results": {"notes": ["The crystal lies 37 meV per atom above another structure of this formula, a measured one (COD 1523929) in space group Ima2. That structure has a formation energy of −0.924 eV per atom and 14.1 Å³ per atom, and is listed with 18 atoms in its primitive cell. On its own mesh of k-points, that structure's gap is zero in r²SCAN.", "The relaxed crystal is itself among the listed phases, one built by analogy with a form of ZrRuSi.", "No lower state came from starting with parallel or opposed spins."]}, "run_times": {"relaxation_and_ground_state": ["The learned potential PET-MAD, first guess at the structure, which DFT may not use (9 atoms): 13 s on 4 vCPUs (AMD EPYC).", "r²SCAN single point, 8 runs: from 12 s (9 atoms, 360 k-points, light settings) to 54 s (9 atoms, 360 k-points, spin-polarised, light settings) on 4 vCPUs (Intel Xeon), summing to 4.0 min.", "r²SCAN single point, 3 runs (18 atoms, 180 k-points, spin-polarised, light settings): 21 to 35 s each on 16 vCPUs (Intel Xeon), summing to 90 s.", "r²SCAN relaxation (9 atoms, 396 k-points, 6 steps): 29 s on 4 vCPUs (Intel Xeon).", "r²SCAN relaxation (9 atoms, 896 k-points, 4 steps): 17 s on 16 vCPUs (Intel Xeon).", "r²SCAN single point with band energies (9 atoms, 396 k-points, bands at 158 k-points): 26 s on 4 vCPUs (Intel Xeon).", "Together these used 49 vCPU-minutes."]}}